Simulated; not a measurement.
{"formula": "CuInPuS3", "space_group": "Cmcm", "property": "relaxed structure and formation energy", "method": {"name": "r²SCAN", "program": "dft", "known_error": "On compounds of Pa to Cm in our tests, with or without rVV10, it missed over 50 measured formation enthalpies by 0.07 to 0.08 eV per atom and 147 volumes by 2.2% on average."}, "notes": ["A learned potential took the relaxation's first steps, and DFT finished it. No distortion of lower symmetry was looked for, except any that an order of spins or orbitals brings, so the crystal may be unstable against one.", "The values with spin–orbit coupling rest on a further run, with no atom moved and the spins started along c. All the others leave it out. With Pa to Cm we haven't tested the coupling's effect on the formation energy against measurement, and it can differ much between functionals and between programs.", "The hull is built from a list of measured and predicted phases of these elements, in the same method. Most of those were relaxed by a learned potential and then loosely by DFT, which in a few left the potential's cell as it was.", "In our tests the cohesive energies of 22 transition metals missed by 0.4 eV per atom on average, and a compound carries its elements' errors in proportion.", "In our tests the cohesive energies of Th to Cm missed by up to 1 eV per atom.", "The density takes Pu's mass number as 244.", "A label such as S1 counts that element's sites, in the structure's order.", "Our list of phases has no other structure of this formula, so none was compared.", "A partly filled 5f shell has several states in r²SCAN, and a calculation can end in one that is up to 0.1 eV per atom above the lowest, with another gap and another ranking of the magnetic orders.", "The moments on plutonium are the spins alone, without the orbital moment, which opposes the spin and is usually as large or larger. The real moments on plutonium, and their order, may be quite different, or they may vanish. With five 5f electrons plutonium's real moment is about 1 μB at most, and with six it is zero, so a larger spin here doesn't mean a larger real moment.", "Plutonium has no stable isotope, so this crystal is radioactive.", "r²SCAN can choose the wrong magnetic order, or give one to a crystal that really has none."], "caution": "Some of these results are doubtful; see the notes after them.", "structure": {"cell": {"a": 3.97, "b": 13.733, "c": 10.319}, "sites": [["Cu", "4c", 0, 0.4646, 0.25], ["In", "4c", 0, 0.7454, 0.25], ["Pu", "4a", 0, 0, 0], ["S", "4c", 0, 0.0614, 0.25], ["S", "8f", 0, 0.3755, 0.0627]], "relaxed_in": "r²SCAN", "before_relaxation": {"source": "a calculated one from the Alexandria database", "space_group": "Cmcm", "cell": {"a": 3.944, "b": 13.937, "c": 10.235}, "sites": [["Cu", "4c", 0, 0.4652, 0.25], ["In", "4c", 0, 0.7475, 0.25], ["Pu", "4a", 0, 0, 0], ["S", "4c", 0, 0.0614, 0.25], ["S", "8f", 0, 0.3764, 0.0613]]}}, "values": {"formation_energy_eV_per_atom": -1.117, "energy_above_hull_meV_per_atom": 118, "cohesive_energy_eV_per_atom": 4.18, "band_gap_eV": 0.19, "gap_is_direct": false, "least_direct_gap_eV": 0.5, "density_g_per_cm3": 6.12, "volume_Å3_per_atom": 23.44, "magnetic_order": "antiferromagnetic", "kind_of_order_is_decided_in_this_method": false, "net_moment_μB_per_formula_unit": 0.0, "formation_energy_with_spin_orbit_eV_per_atom": -1.121, "band_gap_with_spin_orbit_eV": 0.2, "dimensions_of_bonding": 3, "is_polar": false, "nearest_neighbours_Å": {"Cu–S": 2.29, "Pu–S": 2.7, "In–S": 3.21}, "neighbours": {"Cu": "4 S (2 at 2.29 and 2 at 2.39 Å), 4 Pu at 3.29 Å and 2 In at 3.61 Å [CuS₄ tetrahedron, angles 107 to 115°]", "In": "8 S (2 at 3.21, 4 at 3.30 and 2 at 3.63 Å) and 2 Cu at 3.61 Å [1 more S at 4.34 Å]", "Pu": "6 S (4 at 2.70 and 2 at 2.71 Å) [PuS₆ octahedron, angles 85 to 95°]", "S1": "2 Cu at 2.39 Å (112° apart), 2 Pu at 2.71 Å and 2 In at 3.21 Å", "S2": "1 Cu at 2.29 Å, 2 Pu at 2.70 Å and 3 In (2 at 3.30 and 1 at 3.63 Å)"}, "shortest_distances_of_other_pairs_Å": {"Cu–Cu": 3.97, "In–In": 3.97, "Pu–Pu": 3.97}, "lowest_mixture_of_other_formulas": [{"formula": "Pu2S3", "space_group": "Pnma", "share_of_atoms": 0.417, "formation_energy_eV_per_atom": -2.167, "structure_is_by_analogy": true}, {"formula": "CuInS2", "space_group": "I-42d", "share_of_atoms": 0.333, "formation_energy_eV_per_atom": -0.64, "structure_is_from": "the Materials Project"}, {"formula": "InS", "space_group": "P6_3/mmc", "share_of_atoms": 0.167, "formation_energy_eV_per_atom": -0.707, "structure_is_by_analogy": true}, {"formula": "Cu", "share_of_atoms": 0.083}], "energy_above_that_mixture_meV_per_atom": 118}, "notes_on_the_results": {"notes": ["Through its 4 S, Cu shares edges with 3 In and 4 Pu, and corners with 2 Cu (Cu–S–Cu 112°) and 4 In. Through its 8 S, In shares faces with 2 In, edges with 3 Cu, 4 In and 6 Pu, and corners with 4 Cu and 4 Pu. Through its 6 S, Pu shares edges with 4 Cu, 6 In and 2 Pu, and corners with 4 In and 2 Pu (Pu–S–Pu 144°).", "The formation energy is relative to fcc Cu, tetragonal In, distorted δ-Pu (not its usual form, antiferromagnetic in r²SCAN, unlike the real metal) and orthorhombic S₈.", "The InS in the mixture lies 5 meV per atom below a measured form, which is in space group Pnnm (COD 1540925).", "The magnetic order is undecided, since the lowest states are too close to rank with confidence.", "Its gap is called direct or indirect in the zone of the magnetic cell, which is twice as large as the crystal's primitive cell and folds its bands. r²SCAN puts the filled 5f levels of plutonium too high and the empty ones too low, so the real gap may be much wider than r²SCAN's.", "Spin–orbit coupling changes the gap by at most a third, and on average narrows the direct gaps by under a third of the least one, so the bands are taken not to be inverted by it. Its band edges weren't searched for again with spin–orbit coupling, so its gap with that may be too wide.", "A run with spin–orbit coupling can settle in several states, so it was started both afresh and from the saved density of a run without the coupling. The start from the density gives the values with the coupling, since it ended 63 meV per Pu atom below the fresh start, which had no gap, or one under 0.05 eV. These starts can't rule out a still lower state. Each run that read the density was on the DFT code, and its time includes a repeat of the run that saved it."]}, "run_times": {"relaxation_and_ground_state": ["The learned potential PET-OMat, first guess at the structure, which DFT may not use (12 atoms): 12 s on 4 vCPUs (AMD EPYC).", "r²SCAN single point, 8 runs (spin-polarised): from 26 s (12 atoms, 60 k-points, light settings) to 3.1 min (12 atoms, 40 k-points, light settings) on 4 vCPUs (AMD EPYC), summing to 8.0 min.", "r²SCAN single point, 5 runs (spin-polarised): from 21 s to 2.6 min (both of those: 24 atoms, 30 k-points, light settings) on 16 vCPUs (AMD EPYC), summing to 5.8 min.", "r²SCAN relaxation, 3 runs (spin-polarised): from 31 s (12 atoms, 144 k-points, 2 steps) to 81 s (24 atoms, 72 k-points, 2 steps) on 16 vCPUs (AMD EPYC), summing to 3.1 min.", "r²SCAN single point with band energies, 4 runs (24 atoms, spin-polarised): from 32 s (20 k-points, bands at 14 k-points) to 53 s (72 k-points, bands at 64 k-points) on 16 vCPUs (AMD EPYC), summing to 2.7 min.", "r²SCAN+SOC single point with band energies, 2 runs (24 atoms, 20 k-points, bands at 14 k-points): 9.3 to 17 min each on 16 vCPUs.", "Together these used 11 vCPU-hours."]}}